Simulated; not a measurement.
{"reaction": "[Hf(OH)₂(H₂O)₆]²⁺ + C₉H₇NO ⇌ [Hf(C₉H₆NO)(OH)(H₂O)₅]²⁺ + 2 H₂O", "what": "Exchange of hydroxide, oxide or water for C₉H₇NO, to give Hf(IV) with 1 × 8-hydroxyquinolinate, at a net charge of +2", "ligand": {"name": "8-hydroxyquinolinate", "as_a_neutral_molecule": "C₉H₇NO", "SMILES_without_its_movable_protons,_and_with_its_donors_numbered": "[O-:1]c1cccc2ccc[n:2]c12"}, "about": "An equilibrium in water at 25 °C and infinite dilution, of the sort that decides what wet etches, cleans and polishes dissolve and keep in solution. A complex here has one central atom, and is given in its lowest form found, with whatever number of bound waters that has. Ions and ligands are crossed to fill series, so many of these species would really precipitate, polymerise or react further, or form too slowly to be seen, and none of that is considered.", "series": ["Exchange of hydroxide, oxide or water for C₉H₇NO, to give M(IV) with 1 × 8-hydroxyquinolinate, at a net charge of +2", "Exchange of hydroxide, oxide or water for L, with a charge of 0, to give Hf(IV) with 1 × L, at a net charge of +2", "Exchange of hydroxide, oxide or water for C₉H₇NO, to give Hf(IV) with n × 8-hydroxyquinolinate, at a net charge of +2", "Exchange of hydroxide, oxide or water for C₉H₇NO, to give Hf(IV) with 1 × 8-hydroxyquinolinate, at a net charge of q"], "method": {"solvent": "There are two models of the water, both inside a continuum. The fuller one gives each solute 12 explicit outer waters, beyond any that are bound to its centre. The other has no outer waters. The continuum has no hydrogen bonds, and hydrates small or highly charged ions too weakly, so without outer waters a reaction that neutralises charge is often too favourable by many powers of ten.", "structures": "The learned potential OrbMol-v2, with a cheap continuum and corrections from DFT, searched the number of bound waters, the donors, the protons' places, the shape and the conformation. The lowest forms were then relaxed in B3LYP-D4 by PySCF, in C-PCM water with SMD's radii, with def2-SVP on H to F, def2-TZVP on heavier atoms (less the main groups' f functions), and diffuse functions on N, chalcogens and halogens. They were ranked by their free energy in ωB97M-V, the main method, less 8 kJ/mol for each bound water, which is our estimate of its gain from outer waters. The lowest was given outer waters, as were any close second and any likely form with one or two more bound waters, which may last only among outer ones. The lowest of those was then taken, by that method and the potential's vibrations, or by DFT's own where those were in doubt. It's used in every method. The model with no outer waters uses the form from which that cluster was begun, which needn't be its own lowest. Except under its clusters, a species is described below as it is with no outer waters.", "outer_waters": "The learned potential searched about 250 arrangements of the outer waters on that form, and B3LYP-D4 relaxed the whole of the likeliest cluster in which the solute keeps its protons and ligands. Its vibrations are from one-sided differences of DFT's forces, less the potential's estimate of their anharmonic error. A solute X has the chemical potential of X(H₂O)₁₂, less that of (H₂O)₁₂ at a twelfth of the liquid's concentration. One minimum so stands for the liquid's many arrangements. Bound waters may come off as it relaxes, which leaves more than 12 outer ones, and those further ones are subtracted at water's own chemical potential. The solute's conformation isn't searched again among the waters, so it may keep an inner hydrogen bond that they would really open. A free ligand, or an ion with only water's ligands, usually has the mean of two or three independent searches. Any CCSD(T) value with outer waters is ωB97M-V's, plus what CCSD(T) changes in the reaction without them, in which each proton is for this counted as H₃O⁺ less H₂O. There is none if a species has another form among the waters.", "free_energies": "All methods share the terms for nuclear motion: a rigid rotor with B3LYP-D4's unscaled harmonic vibrations, from differences of its forces, with Grimme's free-rotor entropy for modes under about 100 cm⁻¹. Small imaginary wavenumbers, which waters' nearly free turns often give, count as real. The terms include the spin's multiplicity and the symmetry number, which for a complex and its clusters is that of its donors on the nearest ideal polyhedron, halved if it's chiral and its ligand isn't. A linear complex has the whole molecule's, if that is larger. Other forms, conformers and orbital degeneracy aren't counted. Solutes are at 1 mol/L, and water is the pure liquid.", "stand_ins": "So it searched again, with a closed-shell element standing in for the centre, for the outer waters of [Hf(OH)₂(H₂O)₆]²⁺, and for the outer waters of [Hf(C₉H₆NO)(OH)(H₂O)₅]²⁺. DFT relaxed both results with the real element, and the second was taken if it was clearly lower or a new form.", "energies": "Final energies are single points by PySCF, in the def2-TZVPD basis with density fitting, in SMD's continuum of water at 25 °C, with SMD18's radii for Br and I and at least 2 Å for each metal. Elements past Kr have def2's scalar-relativistic core potentials, and there is no other relativity, no spin–orbit coupling and no counterpoise correction. The second continuum is C-PCM, with 1.2 times the van der Waals radii (1.32 Å for H, and at least 2.4 Å for metals) and no surface tensions. The values in a vacuum are on the same structures. There most ions with two or more negative charges don't bind their last electrons, which only the basis holds in.", "water": "With outer waters, a water molecule's chemical potential is the step from (H₂O)₁₂ to (H₂O)₁₃, by the means of about 16 searches of each. Without them, it's that of one molecule in the continuum, at 55.34 mol/L.", "properties": "Charges, spins and Wiberg's bond orders are of ωB97M-V's orbitals in SMD, in intrinsic atomic orbitals that are built on the free atoms' Hartree–Fock orbitals. The frontier levels are that calculation's too, where the lowest empty one is often a diffuse state, and the dipole is about the centre of mass.", "tests": "Of 464 species that were searched again with twice the starts, 13 came out over 14 kJ/mol lower with outer waters, which is 2.5 powers of ten in a constant, and 13 as much higher. The largest fall was 25 kJ/mol. Of 925 searches of outer waters on ions that had several, 1 ended over 25 kJ/mol above their middle one, or the lower of two. Such a stray is left out, but wouldn't be noticed in a complex with a ligand, which nearly always has only one. In 189 reactions with no outer waters, ωB97M-V/def2-QZVPPD was 2.9 kJ/mol from the main method on average (4.2% of their free energies' mean size). In 189 reactions with no outer waters, ωB97M-V by Psi4 was 0.9 kJ/mol from the main method on average (1.3% of their free energies' mean size).", "runs": "The runs below include those on rival forms, whose warnings needn't apply to the forms that are used."}, "results": [{"model": "with 12 outer waters", "equation": "[Hf(OH)₂(H₂O)₆]²⁺ + C₉H₇NO ⇌ [Hf(C₉H₆NO)(OH)(H₂O)₅]²⁺ + 2 H₂O", "known_error": "We found too few measured constants of this sort to check it. As a rough guide, this is the check of our binding constants. Against 553 binding constants that were measured, or follow from measured constants, ωB97M-V's values with 12 outer waters were 2.5 powers of ten off on average (50% of their mean size), with a mean error of +1.8.", "scatter": "Independent searches of one solute's outer waters scatter by about 6 kJ/mol, which here is a standard deviation of about 1.4 in the value.", "log₁₀ K of exchange": {"ωB97M-V": 10.4, "PBE0-D3(BJ)": 11.0, "r²SCAN-D4": 9.7}, "agreement": "The 3 methods agree in sign, and span 1.3, or 13% of ωB97M-V's value. They share the structures and the model of the water, whose errors aren't in that spread."}, {"model": "with no outer waters", "equation": "[Hf(OH)₂(H₂O)₆]²⁺ + C₉H₇NO ⇌ [Hf(C₉H₆NO)(OH)(H₂O)₅]²⁺ + 2 H₂O", "known_error": "We found too few measured constants of this sort to check it. As a rough guide, this is the check of our binding constants. Against 553 binding constants that were measured, or follow from measured constants, ωB97M-V's values with no outer waters were 9.3 powers of ten off on average (185% of their mean size), with a mean error of +9.3.", "log₁₀ K of exchange": {"ωB97M-V": 6.8, "PBE0-D3(BJ)": 7.7, "r²SCAN-D4": 6.4, "LC-ωPBE-D3(BJ)": 8.2}, "agreement": "The 4 methods agree in sign, and span 1.8, or 26% of ωB97M-V's value. They share the structures and the model of the water, whose errors aren't in that spread.", "in_another_continuum": {"ωB97M-V in C-PCM": 8.9}}], "free_energy's_parts_kJ_per_mol": {"ωB97M-V energy in a vacuum": -124.0, "ωB97M-V SMD solvation": 97.2, "B3LYP-D4 nuclear motion, with spin and symmetry": -12.2, "total with no outer waters": -39.0, "ωB97M-V change to the model with outer waters": -20.4, "total with 12 outer waters": -59.4}, "species": [{"species": "[Hf(OH)₂(H₂O)₆]²⁺", "spin": "singlet", "coordination_number": 8, "shape": "dodecahedral", "bonds_to_the_centre": [{"donor": "OH", "B3LYP-D4_lengths_Å": [2.014, 2.015], "ωB97M-V_bond_orders": [0.83, 0.83]}, {"donor": "H₂O", "B3LYP-D4_lengths_Å": [2.299, 2.301, 2.313, 2.314, 2.368, 2.37], "ωB97M-V_bond_orders": [0.34, 0.34, 0.34, 0.34, 0.3, 0.3]}], "ωB97M-V_charges_e": {"Hf": 1.75, "H₂O, on average": 0.2, "OH, on average": -0.47}, "most_positive_proton": {"on": "O", "ωB97M-V_charge_e": 0.444, "B3LYP-D4_bond_length_Å": 0.971}, "ωB97M-V_levels_eV": {"highest filled": -10.858, "lowest empty": 0.367}, "ωB97M-V_dipole_D": 13.22, "ωB97M-V_SMD_solvation_energy_kJ_per_mol": -984.5, "B3LYP-D4_zero_point_energy_kJ_per_mol": 460.3, "symmetry_number": 1.0, "searched": {"relaxations by the learned potential": 264, "constitutions ranked by DFT": 10, "forms that DFT began to relax": 6}, "other_forms": [{"form": "[Hf(OH)₂(H₂O)₅]²⁺", "spin": "singlet", "shape": "pentagonal bipyramidal", "donors": {"H₂O": 5, "OH": 2}, "free_energy_above_it_with_no_outer_waters_kJ_per_mol": {"ωB97M-V": -10.1, "PBE0-D3(BJ)": -17.0, "r²SCAN-D4": -9.5, "LC-ωPBE-D3(BJ)": -16.7}}, {"form": "[Hf(OH)₂(H₂O)₄]²⁺", "spin": "singlet", "shape": "octahedral", "donors": {"OH": 2, "H₂O": 4}, "free_energy_above_it_with_no_outer_waters_kJ_per_mol": {"ωB97M-V": -8.2, "PBE0-D3(BJ)": -18.9, "r²SCAN-D4": -3.6, "LC-ωPBE-D3(BJ)": -21.2}}], "forms_compared_with_outer_waters": {"about": "Each is from its own search, and as DFT left it. Their free energies are by ωB97M-V and the learned potential's vibrations, and are unsure by about 10 kJ/mol. ", "forms": [{"form": "[Hf(OH)₂(H₂O)₆]²⁺", "spin": "singlet", "shape": "dodecahedral", "donors": {"H₂O": 6, "OH": 2}, "free_energy_kJ_per_mol": 0}, {"form": "[Hf(OH)₂(H₂O)₅]²⁺", "spin": "singlet", "shape": "capped trigonal prismatic", "donors": {"H₂O": 5, "OH": 2}, "free_energy_kJ_per_mol": 2}]}, "its_clusters_with_outer_waters": [{"hydrogen_bonds_given_to_the_outer_waters": 8, "hydrogen_bonds_taken_from_them": 2, "ωB97M-V_charge_on_them_e": 0.48, "B3LYP-D4_bonds_to_the_centre_Å": {"OH": [2.056, 2.064], "H₂O": [2.227, 2.276, 2.305, 2.316, 2.347, 2.364]}, "ωB97M-V_chemical_potential_less_that_with_no_outer_waters_kJ_per_mol": -42.9}, {"hydrogen_bonds_given_to_the_outer_waters": 10, "hydrogen_bonds_taken_from_them": 3, "ωB97M-V_charge_on_them_e": 0.54, "B3LYP-D4_bonds_to_the_centre_Å": {"OH": [2.065, 2.069], "H₂O": [2.242, 2.246, 2.3, 2.319, 2.34, 2.371]}, "ωB97M-V_chemical_potential_less_that_with_no_outer_waters_kJ_per_mol": -46.0}]}, {"species": "C₉H₇NO", "spin": "singlet", "the_ligands'_movable_protons_are_on": {"phenolic O": 1}, "most_positive_proton": {"on": "O", "ωB97M-V_charge_e": 0.407, "B3LYP-D4_bond_length_Å": 0.98}, "ωB97M-V_most_negative_donor's_charge_e": -0.56, "ωB97M-V_levels_eV": {"highest filled": -8.234, "lowest empty": 0.318}, "ωB97M-V_dipole_D": 4.21, "ωB97M-V_SMD_solvation_energy_kJ_per_mol": -22.0, "B3LYP-D4_zero_point_energy_kJ_per_mol": 367.7, "symmetry_number": 1, "searched": {"relaxations by the learned potential": 132, "constitutions ranked by DFT": 2, "forms that DFT began to relax": 4}, "its_clusters_with_outer_waters": [{"hydrogen_bonds_given_to_the_outer_waters": 1, "hydrogen_bonds_taken_from_them": 3, "ωB97M-V_charge_on_them_e": -0.1, "ωB97M-V_chemical_potential_less_that_with_no_outer_waters_kJ_per_mol": 27.9}, {"hydrogen_bonds_given_to_the_outer_waters": 1, "hydrogen_bonds_taken_from_them": 4, "ωB97M-V_charge_on_them_e": -0.1, "ωB97M-V_chemical_potential_less_that_with_no_outer_waters_kJ_per_mol": 25.1}, {"hydrogen_bonds_given_to_the_outer_waters": 1, "hydrogen_bonds_taken_from_them": 3, "ωB97M-V_charge_on_them_e": -0.1, "ωB97M-V_chemical_potential_less_that_with_no_outer_waters_kJ_per_mol": 20.0}]}, {"species": "[Hf(C₉H₆NO)(OH)(H₂O)₅]²⁺", "spin": "singlet", "coordination_number": 8, "shape": "dodecahedral", "bonds_to_the_centre": [{"donor": "phenolic O of C₉H₆NO", "B3LYP-D4_lengths_Å": [2.075], "ωB97M-V_bond_orders": [0.65]}, {"donor": "ring N of C₉H₆NO", "B3LYP-D4_lengths_Å": [2.377], "ωB97M-V_bond_orders": [0.39]}, {"donor": "OH", "B3LYP-D4_lengths_Å": [2.002], "ωB97M-V_bond_orders": [0.87]}, {"donor": "H₂O", "B3LYP-D4_lengths_Å": [2.253, 2.294, 2.311, 2.361, 2.369], "ωB97M-V_bond_orders": [0.37, 0.35, 0.34, 0.31, 0.3]}], "ωB97M-V_charges_e": {"Hf": 1.73, "C₉H₆NO": -0.31, "H₂O, on average": 0.2, "OH": -0.44}, "most_positive_proton": {"on": "O", "ωB97M-V_charge_e": 0.446, "B3LYP-D4_bond_length_Å": 0.972}, "ωB97M-V_levels_eV": {"highest filled": -8.251, "lowest empty": -0.119}, "ωB97M-V_dipole_D": 16.33, "ωB97M-V_SMD_solvation_energy_kJ_per_mol": -847.7, "B3LYP-D4_zero_point_energy_kJ_per_mol": 701.8, "symmetry_number": 0.5, "searched": {"relaxations by the learned potential": 176, "constitutions ranked by DFT": 25, "forms that DFT began to relax": 9}, "other_forms": [{"form": "[Hf(C₉H₇NO)(OH)₂(H₂O)₄]²⁺", "spin": "singlet", "shape": "capped trigonal prismatic", "donors": {"phenolic O of C₉H₇NO": 1, "H₂O": 4, "OH": 2}, "the_ligands'_movable_protons_are_on": {"ring N": 1}, "free_energy_above_it_with_no_outer_waters_kJ_per_mol": {"ωB97M-V": 4.5, "PBE0-D3(BJ)": -5.4, "r²SCAN-D4": -5.0, "LC-ωPBE-D3(BJ)": 1.0}}, {"form": "[Hf(C₉H₇NO)(OH)₂(H₂O)₃]²⁺", "spin": "singlet", "shape": "octahedral", "donors": {"phenolic O of C₉H₇NO": 1, "H₂O": 3, "OH": 2}, "the_ligands'_movable_protons_are_on": {"ring N": 1}, "free_energy_above_it_with_no_outer_waters_kJ_per_mol": {"ωB97M-V": -0.5, "PBE0-D3(BJ)": -15.6, "r²SCAN-D4": -6.3, "LC-ωPBE-D3(BJ)": -11.2}}], "B3LYP-D4_harmonic_wavenumbers_cm⁻¹": "38 45 64 94 110 129 135 145 154 158 165 172 174 182 186 207 215 222 229 236 248 254 266 274 280 298 303 310 326 349 354 394 418 426 440 460 487 504 522 538 558 575 580 601 614 624 631 641 660 687 767 780 812 817 870 922 925 986 1016 1030 1060 1079 1121 1143 1179 1244 1253 1305 1364 1408 1442 1444 1502 1544 1548 1565 1568 1575 1587 1632 1638 1662 3186 3197 3200 3206 3217 3227 3729 3734 3739 3746 3748 3810 3812 3818 3826 3826 3834", "B3LYP-D4_atoms_Å": "Hf 0.000 0.000 0.000; O 1.315 -1.605 0.033; C 2.627 -1.476 0.239; C 3.528 -2.530 0.252; C 4.902 -2.286 0.499; C 5.387 -1.013 0.735; C 4.491 0.090 0.725; C 4.867 1.438 0.957; C 3.909 2.431 0.925; C 2.565 2.094 0.655; N 2.180 0.844 0.431; C 3.113 -0.154 0.471; H 3.168 -3.546 0.076; H 5.590 -3.136 0.506; H 6.447 -0.837 0.929; H 5.915 1.676 1.158; H 4.167 3.477 1.101; H 1.793 2.864 0.620; O -1.205 -1.918 0.364; O 1.133 0.372 -2.047; O -0.240 2.181 -0.515; O -0.074 0.321 1.975; O -2.195 0.690 0.525; O -1.323 -0.402 -1.852; H -1.141 2.536 -0.431; H 0.917 -0.260 -2.752; H 0.733 0.393 2.502; H -2.395 0.655 1.476; H -1.560 0.331 -2.445; H -1.975 -1.880 0.955; H -0.643 -2.649 0.675; H 0.139 2.529 -1.339; H -2.120 -0.947 -1.747; H -2.976 0.345 0.062; H 2.096 0.493 -2.080", "forms_compared_with_outer_waters": {"about": "Each is from its own search, and as DFT left it. Their free energies are by ωB97M-V and the learned potential's vibrations, and are unsure by about 10 kJ/mol. ", "forms": [{"form": "[Hf(C₉H₆NO)(OH)(H₂O)₅]²⁺", "spin": "singlet", "shape": "square antiprismatic", "donors": {"phenolic O of C₉H₆NO": 1, "ring N of C₉H₆NO": 1, "H₂O": 5, "OH": 1}, "free_energy_kJ_per_mol": 0}, {"form": "[Hf(C₉H₇NO)(OH)₂(H₂O)₄]²⁺", "spin": "singlet", "shape": "capped octahedral", "donors": {"phenolic O of C₉H₇NO": 1, "H₂O": 4, "OH": 2}, "the_ligands'_movable_protons_are_on": {"ring N": 1}, "free_energy_kJ_per_mol": 22}]}, "its_clusters_with_outer_waters": [{"hydrogen_bonds_given_to_the_outer_waters": 9, "hydrogen_bonds_taken_from_them": 4, "ωB97M-V_charge_on_them_e": 0.53, "B3LYP-D4_bonds_to_the_centre_Å": {"phenolic O of C₉H₆NO": [2.145], "ring N of C₉H₆NO": [2.417], "OH": [2.045], "H₂O": [2.221, 2.269, 2.275, 2.297, 2.328]}, "ωB97M-V_chemical_potential_less_that_with_no_outer_waters_kJ_per_mol": -58.6}], "the_first_cluster's_B3LYP-D4_atoms_Å": "Hf 0.000 0.000 0.000; O 1.388 -1.633 -0.075; C 2.710 -1.486 0.020; C 3.621 -2.528 -0.076; C 5.010 -2.272 0.041; C 5.499 -0.998 0.255; C 4.592 0.091 0.358; C 4.976 1.437 0.590; C 4.006 2.414 0.685; C 2.647 2.062 0.533; N 2.254 0.817 0.304; C 3.197 -0.164 0.230; H 3.258 -3.545 -0.240; H 5.704 -3.112 -0.038; H 6.570 -0.810 0.350; H 6.035 1.683 0.696; H 4.265 3.458 0.869; H 1.870 2.824 0.590; O -0.924 -1.714 1.220; O 0.800 0.292 -2.103; O -0.130 2.146 -0.557; O -0.020 0.690 1.924; O -2.260 0.539 0.146; O -1.126 -1.293 -1.495; H -0.431 2.810 0.126; H 1.143 -0.536 -2.528; H 0.435 1.516 2.140; H -2.506 1.283 0.751; H -1.227 -0.941 -2.392; H -1.895 -1.736 1.387; H -0.651 -2.632 0.991; H -0.605 2.357 -1.411; H -1.941 -1.843 -1.302; H -2.734 0.711 -0.713; H 1.434 1.023 -2.326; O -1.865 -5.122 -1.106; H -2.198 -5.866 -0.582; H -1.069 -4.799 -0.620; O -3.007 2.358 2.033; H -2.789 1.724 2.766; H -3.941 2.592 2.130; O -3.259 -2.805 -1.117; H -2.856 -3.710 -1.065; H -3.570 -2.566 -0.218; O -0.891 3.898 1.293; H -1.720 3.477 1.624; H -1.163 4.755 0.930; O 2.562 2.191 -2.805; H 2.372 2.549 -3.686; H 2.568 2.967 -2.222; O -3.550 1.014 -2.166; H -4.385 1.493 -2.056; H -3.784 0.160 -2.623; O -3.647 -1.554 1.318; H -3.434 -0.667 0.957; H -4.245 -1.416 2.068; O 0.233 -4.023 0.292; H 0.744 -4.556 0.919; H 0.818 -3.264 0.036; O -4.186 -1.366 -3.260; H -3.664 -1.609 -4.040; H -3.887 -1.978 -2.546; O -1.462 2.668 -2.800; H -2.231 2.054 -2.705; H -0.980 2.356 -3.581; O -2.006 0.484 3.695; H -1.235 0.479 3.058; H -2.467 -0.353 3.532; O 1.643 -2.116 -3.012; H 1.456 -2.481 -2.130; H 0.985 -2.527 -3.594"}], "run_times": ["a search by a learned potential (OrbMol-v2, with a cheap continuum), with single points by B3LYP-D4 in C-PCM water in PySCF, 3 runs (3 to 23 atoms): 18 to 233 s each on 8 vCPUs (AMD EPYC).", "relaxation of the likeliest forms by B3LYP-D4 in C-PCM water, in PySCF, 2 runs (18 to 23 atoms): 138 to 755 s each on 8 vCPUs (AMD EPYC).", "a search by a learned potential (OrbMol-v2, with a cheap continuum), with single points and forces by B3LYP-D4 in C-PCM water in PySCF, 2 runs (26 to 41 atoms): 287 to 3,255 s each on 8 vCPUs (AMD EPYC).", "relaxation of the likeliest forms by B3LYP-D4 in C-PCM water, in PySCF (3 atoms): 17 s on 4 vCPUs (AMD EPYC).", "vibrations by B3LYP-D4 in C-PCM water, in PySCF (3 atoms): 5 s on 4 vCPUs (AMD EPYC).", "def2-TZVPD single points in PySCF, in four functionals in SMD water, and in ωB97M-V also in C-PCM and a vacuum, 7 runs (3 to 23 atoms): 11 to 633 s each on 4 vCPUs (AMD EPYC).", "vibrations by B3LYP-D4 in C-PCM water, in PySCF, 4 runs (17 to 23 atoms): 266 to 605 s each on 16 vCPUs (AMD EPYC, Intel Xeon).", "a search of outer waters by a learned potential (OrbMol-v2, with a cheap continuum), 9 runs (54 to 71 atoms): 940 to 1,490 s each on 32 vCPUs (AMD EPYC, Intel Xeon).", "relaxation with outer waters by B3LYP-D4 in C-PCM water, in PySCF, 11 runs (54 to 59 atoms): 560 to 1,274 s each on 16 vCPUs (AMD EPYC, Intel Xeon).", "a search of outer waters by a learned potential (OrbMol-v2, with a cheap continuum), with a closed-shell stand-in for the centre, 6 runs (56 to 71 atoms): 1,150 to 2,733 s each on 32 vCPUs (AMD EPYC, Intel Xeon).", "def2-TZVPD single points in PySCF, in three functionals in SMD water, 2 runs (56 atoms): 1,453 to 1,495 s each on 16 vCPUs (AMD EPYC, Intel Xeon).", "def2-TZVPD single points in PySCF, in three functionals in SMD water, 5 runs (54 to 59 atoms): 693 to 1,282 s each on 32 vCPUs (AMD EPYC, Intel Xeon).", "vibrations with outer waters by B3LYP-D4 in C-PCM water, in PySCF, 17 runs (54 to 71 atoms): 1,415 to 10,231 s each on 32 vCPUs (AMD EPYC, Intel Xeon).", "relaxation of the likeliest forms by B3LYP-D4 in C-PCM water, in PySCF (38 atoms): 1,931 s on 16 vCPUs (AMD EPYC).", "def2-TZVPD single points in PySCF, in four functionals in SMD water, and in ωB97M-V also in C-PCM and a vacuum, 3 runs (32 to 35 atoms): 1,397 to 2,107 s each on 8 vCPUs (AMD EPYC).", "def2-TZVPD single points in PySCF, in four functionals in SMD water, and in ωB97M-V also in C-PCM and a vacuum (38 atoms): 1,161 s on 16 vCPUs (AMD EPYC).", "vibrations by B3LYP-D4 in C-PCM water, in PySCF, 3 runs (32 to 35 atoms): 1,032 to 1,481 s each on 32 vCPUs (AMD EPYC, Intel Xeon).", "relaxation with outer waters by B3LYP-D4 in C-PCM water, in PySCF, 4 runs (71 atoms): 1,104 to 2,213 s each on 32 vCPUs (AMD EPYC, Intel Xeon).", "def2-TZVPD single points in PySCF, in three functionals in SMD water, 2 runs (71 atoms): 1,678 to 1,801 s each on 60 vCPUs (AMD EPYC, Intel Xeon)."]}